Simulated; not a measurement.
{"formula": "Tb2Ti2O5S2", "space_group": "I4/mmm", "property": "point defect", "of": {"defect": "Mg on Tb's site"}, "method": {"name": "HSE06 supercell at one k-point, with the atoms held where r²SCAN left them after a search in PBEsol, and corrected for its size", "program": "VASP 6.6.1, with our DFT code for the band gap and the permittivities, and pydefect 0.10.1 for the correction", "known_error": "Only two deep acceptors' levels were checked, which were 0.06 and 0.13 eV deeper than measured; it binds localised holes less deeply than our study in r²SCAN, by up to 2 eV in the widest gaps."}, "notes": ["Charges from +1 to −1 were calculated, in a supercell of 99 atoms whose images lie 11.3 Å apart. There, at one mean-value k-point, away from Γ, VASP relaxed eleven defect structures with PBEsol, and then, with r²SCAN, the best at each charge that the defect held. A relaxation stops, often at its first step in the second functional, once it is predicted to gain under 4 meV more in the first or 8 meV in the second, and that gain is counted. One that runs out of steps may have up to 50 meV left. The size correction (after Kumagai and Oba) uses a static permittivity of 24 to 42 by axis.", "A real Tb ion may take a hole itself, and turn tetravalent, so a state or level that has holes on other atoms may not be real.", "Only the nearest neighbours are listed, so longer bonds may be left out.", "A shallow level's depth isn't the hybrid's own, since the model takes its mass and permittivity from the study in r²SCAN.", "The remaining notes are on the crystal's structure and ground state.", "Tb is calculated as trivalent, with its 4f electrons held in the core, so their moment and levels are left out. Its PAW file is pslibrary's, regenerated with an added f projector that was set by agreement with VASP.", "Tb's filled 4f level can really lie above the anions' bands, and narrow the gap greatly."], "structure": {"cell": {"a": 3.778, "c": 22.951}, "sites": [["Tb", "4e", 0, 0, 0.3339], ["Ti", "4e", 0, 0, 0.0783], ["O", "2a", 0, 0, 0], ["O", "8g", 0, 0.5, 0.099], ["S", "4e", 0, 0, 0.2046]], "relaxed_in": "r²SCAN", "starting_structure": "a measured one from the Crystallography Open Database"}, "values": {"host_band_gap_eV": 1.89, "stable_charges": [0, -1], "further_charges_may_be_stable": true, "transition_levels": [{"charges": "0/-1", "above_valence_band_eV": 0.0, "below_conduction_band_eV": 1.89, "kind": "shallow acceptor"}]}, "ground_state": {"method": "r²SCAN", "program": "our DFT code", "energy_above_hull_meV_per_atom": 0, "magnetic_order_without_4f_moments": "none"}, "notes_on_the_results": {"notes": ["VASP then ran HSE06 on two of the defect's structures and on the perfect cell, with the atoms held. Those are the states that were stable in r²SCAN or might become so, and the hybrid hasn't tested any other charge. The valence-band top is the perfect cell's highest level, moved by r²SCAN's step from its k-point to the true top, and the gap of 1.9 eV is HSE06's by our DFT code. The 4f electrons of Tb are held in the core, so any band edge, level or trapping that they would bring is left out.", "As the Fermi level rises through the gap, the defect's charge goes from 0 to −1. (0/−1) is shallow: no deeper state of its hole was found, and a hydrogen-like model with a calculated band mass of 0.8 free-electron masses binds it by under 0.01 eV. No positive state was found to be stable in the gap (but no starting structure put a second hole into the first one's distortion).", "Counting from the valence-band top, the study from r²SCAN's energies, in the same gap, has (0/−1) at 0.21 eV. That study's energy at a charge of 0 isn't plain r²SCAN's, whose self-interaction tends to spread a carrier. The trapped hole's energy is taken from its orbital, as calculated in the same structure without that carrier.", "At a charge of −1, it has 5 S at 2.48 to 2.58 Å and 4 O at 2.99 Å, where Tb had 4 O at 2.44 Å and 5 S at 2.81 to 2.97 Å, and lies 0.6 Å off the site.", "The remaining notes are on the crystal's structure and ground state.", "At its size, the gap in r²SCAN is typically 20 to 40% too narrow, by our tests, and can be under half the real one."]}, "run_times": {"this_property": ["Our DFT code, r²SCAN single point (11 atoms, 72 k-points): 11 s on 4 vCPUs (AMD EPYC).", "Our DFT code, HSE06 single point with band energies (11 atoms, 147 k-points, bands at 1 k-point): 84 s on 16 vCPUs (AMD EPYC).", "Our DFT code, r²SCAN single point with band energies (11 atoms, 144 k-points, bands at 4 k-points): 11 s on 4 vCPUs (AMD EPYC).", "Our DFT code, r²SCAN DFPT Γ-point phonons, permittivity and Born charges with their ground state (11 atoms, 128 k-points, 512-point k-mesh for the field's response in a reduced basis, 1,536-point k-mesh for the sum of the electric susceptibility): 8.1 min on 16 vCPUs (AMD EPYC).", "pydefect, finite-size charge corrections, 20 runs: 2 to 5 s each on 4 vCPUs (AMD EPYC), summing to 57 s.", "Its runs, timed or not, include those on the perfect crystal, and the semilocal search for the defect's structures."]}}